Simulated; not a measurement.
{"formula": "MnS", "space_group": "Fm-3m", "property": "relaxed structure and ground state", "method": {"name": "r²SCAN", "program": "VASP 6.6.1", "in_general": "The crystal is relaxed with density functional theory in VASP, a plane-wave PAW code, using r²SCAN, a meta-GGA functional, with spin. DFT starts from a learned potential's guess (PET-MAD or PET-OMat) where that lies near the starting structure, and from the starting structure too where the guess goes far. A few collinear magnetic orders are tried wherever a moment survives, and the relaxation keeps the starting symmetry unless such an order lowers it. All this is at 0 K, for perfectly ordered crystals, without zero-point energy, spin–orbit coupling, a Hubbard U or long-range dispersion forces. VASP gives the energies, forces and stresses, and our own optimiser moves the atoms and the cell, with the stress corrected for the finite cutoff."}, "values": {"volume_Å3_per_atom": 17.25, "density_g_per_cm3": 4.19, "formation_energy_eV_per_atom": -1.083, "cohesive_energy_eV_per_atom": 4.16, "band_gap_eV": 1.71, "least_direct_gap_eV": 2.15, "magnetic_order": "antiferromagnetic", "net_spin_moment_μB_per_formula_unit": 0.0, "largest_atomic_spin_moment_μB": 4.31}, "structure": {"cell": {"a": 5.168}, "sites": [["Mn", "4a", 0, 0, 0], ["S", "4b", 0.5, 0.5, 0.5]], "relaxed_in": "r²SCAN", "starting_structure": "a measured one from the Crystallography Open Database", "before_relaxation": {"space_group": "Fm-3m", "cell": {"a": 5.224}, "sites": [["Mn", "4a", 0, 0, 0], ["S", "4b", 0.5, 0.5, 0.5]]}}, "measured": ["Measured at an unlisted temperature: a = 5.224 Å (Wyckoff, Crystal Structures, volume 1, 1963; COD 9008675). The relaxed volume is 3.2% smaller."], "notes_on_the_results": {"notes": ["Relaxed MnS: space group Fm-3m, 2 atoms in the primitive cell, 17.25 Å³ per atom, 4.19 g/cm³", "Neighbours: Mn has 6 S at 2.58 Å [MnS₆ octahedron]. S has 6 Mn at 2.58 Å. The shortest Mn–Mn distance is 3.65 Å.", "DFT ends in this structure both from the starting structure and from a learned potential's guess.", "Formation energy: −1.083 eV per atom, from antiferromagnetic δ-Mn (space group Im-3m, lower in r²SCAN than its usual form) and orthorhombic S₈ (space group Fddd).", "Magnetism: antiferromagnetic, with no net moment. Spins are opposed in half of the Mn–Mn pairs at 3.65 Å and in all at 5.17 Å. The spins form alternating (111) layers, 3.0 Å apart. The pairs that S bridges at over 140° are Mn–S–Mn at 5.17 Å (180°), all opposed. The moments within atomic spheres, whose radii are about 0.4 of each atom's shortest bond and so grow with it, are Mn ±4.31 μB.", "This is the lowest state found from five collinear starts. On the structure relaxed from parallel spins, rougher runs with fewer k-points give the states these energies in meV per Mn, by the share of Mn–Mn pairs that are opposed: this order (half at 3.69 Å and all at 5.22 Å), −107; 2/3 at 3.69 Å and 1/3 at 5.22 Å, −62; 1/3 at 3.69 Å and 1/3 at 5.22 Å, −55; 2/3 at 3.69 Å and none at 5.22 Å, −27; parallel, 0. With each relaxed and with the full k-points, this state lies 115 meV per Mn below parallel spins. In the list, the state at 0 is a metal.", "This order strains the crystal by up to 0.5%, which is averaged out in the structure above.", "Band gap (r²SCAN): 1.71 eV, indirect. The least direct gap is 2.15 eV. That is in the zone of the magnetic cell, which is twice as large as the crystal's primitive cell and folds its bands."]}, "run_times": {"this_calculation": ["VASP, r²SCAN single point, 11 runs (spin-polarised): from 24 s (2 atoms, 6×6×6 k-mesh, light settings) to 8.1 min (8 atoms, 432 k-points, light settings) on 4 vCPUs (AMD EPYC), summing to 27 min.", "The learned potential PET-OMat, finite-difference Hessian to precondition DFT's relaxation, 4 runs: from 8 s (2 atoms) to 8 s (4 atoms) on 4 vCPUs (Intel Xeon), summing to 32 s.", "VASP, r²SCAN relaxation, 3 runs (spin-polarised, 3 steps): from 1.7 min (2 atoms, 5×5×5 k-mesh) to 4.7 min (4 atoms, 64 k-points) on 4 vCPUs (AMD EPYC), summing to 9.8 min.", "VASP, r²SCAN relaxation (2 atoms, 15×15×15 k-mesh, spin-polarised, 3 steps): 2.3 min on 16 vCPUs (Intel Xeon).", "VASP, r²SCAN single point with band energies (4 atoms, 256 k-points, bands at 106 k-points, spin-polarised): 3.7 min on 4 vCPUs (AMD EPYC).", "Together these used 3.3 vCPU-hours."]}}